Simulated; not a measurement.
{"material": "amorphous SiO₂/largely crystalline HfO₂ with an oxide layer of 50% Gd and 50% La, at 10.9×10¹⁴ cations/cm²", "family": "thinner and thicker dipole layers between amorphous silica and largely crystalline hafnia", "design": {"dopant": "Gd", "codopant": "La", "share": 50, "cations": 12}, "added_cations_1e14_per_cm2": {"Gd": 5.44, "La": 5.44}, "method": "Learned potentials made this structure. NEP89 quenched the two films, and PET-MAD relaxed them, and then, with every mass set to 25 u, melted the middle of the stack at 5000 K, held it at 3200 K for 4.5 ps, cooled it to 1400 K in 9 ps and then to 100 K, and relaxed it. r²SCAN in VASP at 420 eV (PAW, Γ point, dipole correction) then relaxed it for up to 12 steps, towards 0.12 eV/Å. Atoms tagged 0 stayed where the potentials put them, and those tagged 2 moved as one body. A threshold shift is the vacuum step of a blank, which is the same stack with a layer of HfO₂, less this stack's. The learned potential is poor for open 4f shells, so it melted Y in place of Gd, and only the DFT relaxation tells the two apart. There Gd is trivalent, with its 4f electrons held in the core, so their levels are left out of the gap. Our DFT code has no PAW file of Eu, Gd or Yb with 4f in the core, so VASP calculated these cells. The undoped ones are our DFT code's. The blank's layer has as many cations as this one. What HSE06 adds to the blank is taken from a blank with eight. No cell was tested for whether bonds still join the silica to the hafnia.", "check_against_measurements": "At this dose the method failed its check. With La, Al and Y, mean shifts from the blank were 0.37 V off, where predicting no shift gives 0.29, though the three came out in the measured order. From the stack with no layer, which wasn't the check's zero, they were 0.20 V off. The measured values were interpolated or scaled from other doses, and the other elements and quantities are unchecked at this one. Measured with Gd alone, in other stacks: about −0.35 V from a cap of unknown dose, though +0.11 V without the gate's silicon overlayer (Caraveo-Frescas et al., Applied Physics Letters, 2012). Measured with La alone, in other stacks: −55 mV for each 10¹⁴/cm² (Suarez-Segovia et al., IEEE Electron Device Letters), and −0.35 V from a cap of unknown dose (Sato et al., VLSI Symposium 2008).", "limits": "There is no silicon channel, gate metal or fixed charge, and the layer was put at the interface by hand. The potentials have no explicit long-range electrostatics. PET-MAD's energies favour large dipoles more than r²SCAN's do, so it probably exaggerates differences between layers. The slab's free faces can set its gap. The melt's height is fixed by an assumed volume for each oxide, which the added thickness mostly repeats.", "note": "This is one small glass. Its step scatters from glass to glass by 0.6 to 1.2 V, depending on the layer, so only the mean of many is a prediction. A state's shares are of its weight inside VASP's PAW spheres, and another division would give other shares.", "zero_of_the_shifts": "The blank only adds HfO₂ to HfO₂, which should shift nothing, yet its vacuum step lies 0.41 ± 0.05 V from that of the stack with no layer, for an unknown cause. So the zero of these shifts is unsure by about that much, and those from the blank were mostly more negative than the measured ones.", "threshold_shift_of_all_cells_V": {"mean": -0.717, "standard_error": 0.077, "cells": 127, "mean_from_the_stack_with_no_layer": -0.307}, "r2SCAN": {"vacuum_step_hafnia_less_silica_eV": -2.035, "slab_gap_eV": 3.713, "highest_filled_state_shares": {"Si": 0.0, "O": 0.92, "Hf": 0.01, "Gd": 0.03, "La": 0.05}, "lowest_empty_state_shares": {"Si": 0.0, "O": 0.13, "Hf": 0.85, "Gd": 0.0, "La": 0.02}, "threshold_shift_V": 0.52, "largest_force_left_eV_per_angstrom": 0.186, "dopants": {"Gd": {"effective_coordination_number": 4.76, "oxygen_bond_angstrom": 2.243, "share_of_its_oxygens_on_Si": 0.64, "share_of_its_oxygens_on_Hf": 0.28}, "La": {"effective_coordination_number": 5.43, "oxygen_bond_angstrom": 2.447, "share_of_its_oxygens_on_Si": 0.52, "share_of_its_oxygens_on_Hf": 0.48}}, "Si_O_Si_bridges": 37, "oxygens_on_one_Si": 22, "O_O_bonds": 0}, "structure_from_the_learned_potentials": {"cell_angstrom": [10.5, 10.5, 31.0], "elements": "Si Si O O O Si O Si Si O O Si O O Si O O O O O O Si O O Si Si Si Si O O O Si O O O O Si O Si O O O O O Si O O O Si O O Si O Si O O Si O O O Si O Si O O O O O Si O Si O Hf O Hf O O O O O O O O O Hf Hf Hf Hf O O O O O O O Hf Hf Hf O O O O O Hf Hf O O O O Hf O Hf O O O Hf O Hf Hf O Hf O O Hf O O O O Hf Hf Hf O Hf O O O O O Hf O Hf O O O Gd O O Gd La O La La O La O O O O O O O Gd O Gd La Gd O O La O Gd O O O", "tags": "110100111011100001001011010000100110001000000011011111000101111100111011111111111121212121222112112221222221222212122122121212212121112121111222111111111111111111111111111111", "positions_angstrom": [[5.965, 3.379, 15.747], [5.759, 7.551, 9.565], [6.332, 1.3, 5.254], [10.417, 5.189, 16.151], [5.314, 8.679, 8.462], [4.929, 1.329, 6.108], [8.148, 2.404, 10.978], [3.624, 10.394, 13.287], [9.091, 1.27, 11.573], [9.841, 3.925, 6.982], [0.144, 6.377, 12.525], [8.096, 7.349, 18.942], [2.322, 9.524, 12.861], [1.359, 10.039, 5.501], [8.41, 9.022, 7.449], [3.289, 8.158, 5.681], [5.456, 6.79, 6.478], [7.072, 7.568, 13.337], [3.045, 9.826, 7.694], [9.927, 9.384, 7.02], [4.533, 6.65, 10.081], [8.284, 3.799, 7.443], [0.87, 3.37, 11.733], [7.373, 3.894, 20.505], [10.483, 0.13, 6.146], [1.216, 6.01, 15.656], [7.74, 1.018, 6.029], [6.879, 6.454, 7.172], [4.402, 2.863, 6.188], [0.426, 1.409, 7.016], [5.566, 2.572, 10.346], [3.821, 6.833, 6.46], [3.861, 0.31, 5.418], [6.947, 4.742, 11.222], [9.321, 9.108, 14.454], [8.003, 7.577, 6.844], [0.567, 2.962, 7.408], [3.082, 6.84, 7.939], [1.099, 2.404, 10.466], [7.867, 2.301, 7.015], [8.279, 9.181, 9.041], [9.19, 0.723, 5.275], [6.716, 6.516, 8.792], [3.444, 5.372, 5.834], [4.472, 10.071, 8.467], [1.948, 3.514, 6.833], [3.391, 0.538, 14.74], [4.392, 0.131, 9.969], [2.856, 9.693, 6.064], [4.43, 3.559, 15.202], [1.712, 8.928, 17.98], [3.432, 5.812, 9.159], [6.629, 8.233, 10.76], [5.765, 8.332, 17.027], [8.104, 3.951, 9.035], [0.556, 2.949, 9.026], [3.469, 4.04, 6.784], [9.158, 1.426, 13.176], [7.447, 10.14, 6.811], [2.27, 6.134, 16.922], [7.08, 3.432, 10.335], [4.155, 1.142, 12.293], [5.621, 8.012, 13.856], [2.107, 5.122, 14.581], [3.98, 4.497, 8.289], [5.157, 0.792, 7.642], [2.3, 5.461, 10.195], [8.141, 10.408, 11.42], [4.254, 1.582, 10.717], [7.414, 4.981, 6.747], [8.096, 8.988, 10.62], [9.21, 8.091, 11.326], [7.706, 5.391, 21.752], [1.614, 3.267, 17.603], [7.798, 9.186, 21.563], [3.383, 1.354, 17.52], [8.999, 0.288, 21.364], [1.267, 3.76, 20.163], [5.591, 5.381, 21.953], [4.163, 5.814, 19.875], [5.606, 2.63, 21.988], [9.519, 2.352, 19.804], [2.417, 9.634, 25.737], [6.965, 2.646, 14.752], [2.415, 2.95, 24.211], [5.2, 1.046, 18.327], [5.914, 8.199, 24.217], [4.226, 7.172, 21.484], [4.165, 6.796, 23.731], [8.886, 3.371, 17.364], [9.416, 9.631, 25.742], [7.664, 9.318, 23.924], [2.414, 1.574, 25.684], [8.501, 0.793, 16.162], [6.402, 0.245, 21.652], [4.167, 0.285, 25.309], [2.497, 2.327, 19.088], [8.667, 1.531, 18.065], [2.415, 6.825, 25.687], [0.665, 9.318, 23.921], [0.668, 6.797, 23.73], [7.048, 7.541, 17.675], [0.665, 4.068, 23.919], [5.915, 2.951, 24.212], [7.666, 0.284, 25.31], [2.413, 4.383, 25.738], [7.663, 6.798, 23.731], [2.668, 5.423, 21.986], [4.164, 1.547, 23.728], [7.666, 5.534, 25.31], [0.668, 1.546, 23.726], [9.415, 2.95, 24.211], [9.25, 2.944, 22.207], [5.916, 4.379, 25.74], [8.352, 8.783, 19.624], [4.165, 5.534, 25.312], [7.666, 1.546, 23.727], [2.821, 7.443, 18.568], [0.666, 5.534, 25.309], [9.416, 6.821, 25.684], [0.491, 2.369, 21.336], [4.166, 4.068, 23.923], [4.07, 0.803, 19.977], [9.415, 8.2, 24.215], [1.389, 0.99, 20.224], [4.168, 9.321, 23.92], [9.415, 1.57, 25.68], [10.061, 0.114, 18.181], [2.416, 8.201, 24.214], [4.586, 0.895, 21.836], [0.666, 0.285, 25.307], [2.359, 7.999, 22.116], [4.068, 4.161, 21.377], [4.276, 3.282, 19.49], [5.915, 9.628, 25.746], [4.521, 7.337, 17.216], [9.416, 4.381, 25.738], [2.717, 2.606, 22.012], [7.76, 1.92, 21.202], [6.16, 8.394, 15.444], [0.962, 6.374, 21.694], [5.916, 1.568, 25.679], [7.666, 4.068, 23.921], [5.912, 6.82, 25.686], [8.296, 6.124, 12.12], [3.889, 8.39, 19.943], [0.718, 7.465, 15.127], [0.357, 8.455, 12.936], [0.403, 10.052, 16.124], [1.242, 6.907, 19.791], [0.374, 9.417, 19.928], [7.51, 0.151, 14.241], [5.073, 9.47, 13.349], [8.621, 6.874, 15.502], [8.542, 5.251, 14.09], [4.472, 6.914, 13.886], [9.27, 6.547, 18.231], [5.966, 8.171, 22.084], [7.288, 6.495, 20.073], [6.214, 4.956, 16.259], [5.931, 2.59, 17.202], [2.631, 2.328, 15.694], [5.659, 9.817, 17.568], [4.112, 5.728, 15.574], [9.362, 3.147, 14.938], [10.439, 4.523, 18.411], [0.052, 1.125, 10.838], [9.665, 5.509, 21.47], [6.049, 4.738, 18.721], [7.038, 1.349, 19.288], [1.793, 5.174, 12.219], [0.644, 1.66, 15.371], [9.427, 8.167, 22.102], [2.736, 2.121, 10.327]]}, "structure_after_r2SCAN": {"cell_angstrom": [10.5, 10.5, 31.0], "elements": "Si Si O O O Si O Si Si O O Si O O Si O O O O O O Si O O Si Si Si Si O O O Si O O O O Si O Si O O O O O Si O O O Si O O Si O Si O O Si O O O Si O Si O O O O O Si O Si O Hf O Hf O O O O O O O O O Hf Hf Hf Hf O O O O O O O Hf Hf Hf O O O O O Hf Hf O O O O Hf O Hf O O O Hf O Hf Hf O Hf O O Hf O O O O Hf Hf Hf O Hf O O O O O Hf O Hf O O O Gd O O Gd La O La La O La O O O O O O O Gd O Gd La Gd O O La O Gd O O O", "tags": "110100111011100001001011010000100110001000000011011111000101111100111011111111111121212121222112112221222221222212122122121212212121112121111222111111111111111111111111111111", "positions_angstrom": [[6.243, 3.349, 15.73], [5.762, 7.553, 9.569], [6.332, 1.3, 5.254], [10.654, 5.147, 16.086], [5.314, 8.679, 8.462], [4.929, 1.329, 6.108], [8.174, 2.217, 10.81], [3.806, 10.311, 13.247], [9.172, 1.196, 11.513], [9.841, 3.925, 6.982], [0.325, 6.348, 12.521], [8.347, 7.342, 18.849], [2.547, 9.413, 12.762], [1.359, 10.039, 5.501], [8.41, 9.022, 7.449], [3.289, 8.158, 5.681], [5.456, 6.79, 6.478], [7.318, 7.54, 13.256], [3.045, 9.826, 7.694], [9.927, 9.384, 7.02], [4.534, 6.646, 10.082], [8.284, 3.799, 7.443], [0.831, 3.38, 11.705], [7.632, 3.897, 20.439], [10.483, 0.13, 6.146], [1.472, 5.963, 15.633], [7.74, 1.018, 6.029], [6.879, 6.454, 7.172], [4.402, 2.863, 6.188], [0.426, 1.409, 7.016], [5.59, 2.534, 10.322], [3.821, 6.833, 6.46], [3.861, 0.31, 5.418], [7.02, 4.584, 11.298], [9.601, 9.061, 14.37], [8.003, 7.577, 6.844], [0.567, 2.962, 7.408], [3.082, 6.84, 7.939], [1.126, 2.398, 10.453], [7.867, 2.301, 7.015], [8.279, 9.181, 9.041], [9.19, 0.723, 5.275], [6.716, 6.516, 8.792], [3.444, 5.372, 5.834], [4.472, 10.071, 8.467], [1.948, 3.514, 6.833], [3.525, 0.382, 14.728], [4.362, 0.116, 9.97], [2.856, 9.693, 6.064], [4.729, 3.532, 15.141], [2.008, 8.882, 17.893], [3.439, 5.813, 9.148], [6.65, 8.224, 10.76], [6.009, 8.317, 16.948], [8.104, 3.951, 9.035], [0.556, 2.949, 9.026], [3.469, 4.04, 6.784], [9.266, 1.446, 13.098], [7.447, 10.14, 6.811], [2.526, 6.064, 16.903], [7.119, 3.34, 10.319], [4.235, 1.127, 12.298], [5.862, 7.996, 13.756], [2.358, 5.039, 14.574], [3.98, 4.497, 8.289], [5.157, 0.792, 7.642], [2.284, 5.449, 10.149], [8.312, 10.27, 11.483], [4.285, 1.569, 10.717], [7.414, 4.981, 6.747], [8.15, 8.901, 10.608], [9.31, 7.95, 11.157], [7.924, 5.407, 21.673], [1.827, 3.168, 17.506], [8.038, 9.19, 21.445], [3.678, 1.343, 17.448], [9.228, 0.279, 21.265], [1.565, 3.753, 20.074], [5.803, 5.381, 21.824], [4.353, 5.832, 19.79], [5.826, 2.638, 21.908], [9.791, 2.365, 19.731], [2.638, 9.648, 25.638], [7.238, 2.56, 14.774], [2.636, 2.963, 24.113], [5.47, 1.027, 18.276], [6.135, 8.212, 24.118], [4.449, 7.181, 21.399], [4.386, 6.809, 23.632], [9.152, 3.262, 17.259], [9.637, 9.644, 25.643], [7.886, 9.331, 23.826], [2.635, 1.587, 25.585], [8.724, 0.643, 16.179], [6.651, 0.246, 21.573], [4.388, 0.298, 25.21], [2.748, 2.29, 18.994], [8.968, 1.454, 17.992], [2.636, 6.838, 25.588], [0.886, 9.331, 23.823], [0.889, 6.81, 23.632], [7.313, 7.558, 17.582], [0.886, 4.081, 23.82], [6.136, 2.964, 24.113], [7.887, 0.297, 25.211], [2.634, 4.396, 25.639], [7.884, 6.811, 23.632], [2.892, 5.468, 21.905], [4.385, 1.56, 23.629], [7.887, 5.547, 25.212], [0.889, 1.559, 23.627], [9.636, 2.963, 24.112], [9.491, 2.924, 22.129], [6.138, 4.392, 25.642], [8.651, 8.776, 19.526], [4.386, 5.547, 25.214], [7.888, 1.559, 23.628], [3.078, 7.388, 18.505], [0.887, 5.547, 25.21], [9.637, 6.834, 25.586], [0.742, 2.405, 21.258], [4.387, 4.082, 23.825], [4.339, 0.834, 19.917], [9.636, 8.213, 24.117], [1.67, 1.009, 20.214], [4.389, 9.334, 23.821], [9.636, 1.583, 25.581], [10.456, 0.151, 18.103], [2.637, 8.214, 24.116], [4.85, 0.892, 21.765], [0.887, 0.298, 25.209], [2.574, 8.028, 22.042], [4.257, 4.177, 21.291], [4.477, 3.302, 19.419], [6.136, 9.641, 25.647], [4.782, 7.308, 17.188], [9.637, 4.394, 25.64], [2.916, 2.668, 21.988], [8.013, 1.916, 21.102], [6.368, 8.36, 15.359], [1.184, 6.392, 21.61], [6.137, 1.582, 25.58], [7.887, 4.082, 23.823], [6.134, 6.833, 25.588], [8.488, 5.985, 12.042], [4.111, 8.393, 19.879], [1.004, 7.43, 15.116], [0.513, 8.459, 12.741], [0.772, 9.977, 16.02], [1.48, 6.938, 19.732], [0.696, 9.425, 19.84], [7.747, 0.088, 14.24], [5.297, 9.463, 13.281], [8.923, 6.844, 15.423], [8.76, 5.194, 14.046], [4.72, 6.887, 13.749], [9.502, 6.505, 18.15], [6.187, 8.18, 22.001], [7.533, 6.518, 20.005], [6.515, 4.928, 16.227], [6.161, 2.602, 17.205], [2.882, 2.308, 15.594], [5.882, 9.805, 17.488], [4.396, 5.725, 15.486], [9.622, 3.101, 14.86], [10.664, 4.458, 18.348], [0.148, 1.069, 10.805], [9.888, 5.518, 21.425], [6.264, 4.741, 18.672], [7.322, 1.303, 19.209], [1.96, 5.099, 12.218], [0.88, 1.595, 15.223], [9.642, 8.172, 22.023], [2.773, 2.162, 10.37]]}, "run_times": ["melt and quench of 2 cells with the learned potential PET-MAD, 64 runs (174 atoms): 2,532 to 4,941 s each on 4 vCPUs (AMD EPYC, Intel Xeon).", "r²SCAN relaxation in VASP, 127 runs (174 atoms): 2,236 to 8,205 s each on 16 vCPUs (AMD EPYC, Intel Xeon).", "HSE06 single point in VASP, 4 runs (174 atoms): 1,864 to 2,504 s each on 16 vCPUs (AMD EPYC, Intel Xeon)."]}